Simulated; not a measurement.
{"formula": "La3YBi4", "space_group": "Cmmm", "property": "optical response and colour of a metal", "method": {"name": "r²SCAN+rVV10", "program": "dft", "known_error": "In our tests on 21 metals, its reflectance near 633 nm missed the measured one by 4 percentage points in the median, but by 19 to 28 in copper, TiN and AuAl₂, and in an earlier test by 38 in VN."}, "notes": ["The spectrum is that of independent particles, without local fields or spin–orbit coupling. The free electrons' damping isn't calculated, but taken as 0.1 eV. The transitions between bands are smeared by 0.1 eV, and their lifetimes, which would smooth peaks and dips, are left out.", "A reflectance is a flat surface's at normal incidence, and the colour is that of its mirror reflection in daylight. They and ε are means over polarisations. The film is free-standing and has that mean ε, and the sunlight is AM1.5G. The sphere is far smaller than the wavelength, and a value for a range is a mean over photon energy. The dip is the lowest clear local minimum from 390 to 750 nm, and its place is only rough.", "r²SCAN+rVV10 misplaces the f levels of La, so the transitions from or to them are unreliable."], "caution": "Some of these results are doubtful; see the notes after them.", "values": {"unscreened_plasma_energy_of_free_electrons_eV": null, "polarisation_of_plasmon_and_onset": "none, as they are those of the mean ε", "lowest_plasmon_eV": null, "interband_onset_eV": null, "reflectance_percent": {"450 nm": 40, "550 nm": 39, "633 nm": 38, "650 nm": 38}, "permittivity_at_633_nm": {"ε1": 10, "ε2": 11}, "dip_in_reflectance": {"wavelength_nm": 670, "reflectance_percent": 38}, "interband_ε2": {"0.5 eV": 2.2, "0.75 eV": 9.6, "1 eV": 12, "1.25 eV": 14, "1.5 eV": 12, "2 eV": 11, "3 eV": 13, "5 eV": 10}, "colour_CIELAB": {"L*": 69, "a*": 0, "b*": -1, "C*": 1}, "sunlight_absorbed_by_an_opaque_piece_percent": 59, "daylight_through_a_10_nm_film_percent": 34, "width_of_hyperbolic_range_eV": 0.0, "absorption_of_a_small_sphere_in_water_um2_per_um3": {"400 to 700 nm": 11, "700 to 1350 nm": 4.5}, "mean_interband_ε2_from_800_to_2500_nm": 11}, "structure": {"cell": {"a": 9.253, "b": 13.09, "c": 4.631}, "sites": [["La", "2a", 0, 0, 0], ["La", "4f", 0.25, 0.25, 0.5], ["Y", "2b", 0.5, 0, 0], ["Bi", "4h", 0.2583, 0, 0.5], ["Bi", "4i", 0, 0.2542, 0]], "relaxed_in": "r²SCAN+rVV10", "starting_structure": "a calculated one from the Alexandria database"}, "ground_state": {"method": "r²SCAN+rVV10", "program": "dft", "energy_above_hull_meV_per_atom": 11, "magnetic_order": "none"}, "notes_on_the_results": {"notes": ["In this method it is a semimetal, whose few free carriers depend on how the Fermi level is smeared. Their plasma energy comes out about 1.3 eV (1.3 along a, 1.3 along b and 1.2 along c), which is too rough to count as a value, and the plasmon gets none either.", "Up to 8 eV, the mean ε₂ of the transitions between bands has local peaks of 14 at 1.2 eV, 14 at 3.4 eV and 12 at 4.6 eV. It is already over 1 at 0.3 eV, the lowest energy that is looked at, so no onset is given.", "The absorption of a small sphere of it in water has no strong, clear peak between 0.5 and 5 eV, but rises to 52 μm² per μm³ by 5 eV. The sphere's plasmon needs ε₁ near −3.5 and a small ε₂.", "The remaining notes are on the crystal's structure and ground state.", "Spin–orbit coupling takes the ground state's density of states at the Fermi level from 0.09 to 0.14 per eV per atom."]}, "run_times": {"this_property": ["r²SCAN+rVV10 single point with independent-particle optics (8 atoms, 240 k-points, 120-point k-mesh for the optics, 169 bands, k·p interpolation between the k-points): 1.9 min on 4 vCPUs (AMD EPYC)."]}}